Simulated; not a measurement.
{"material": "amorphous Ti₀.₉Ta₀.₁O₁.₇₆N₀.₂ on GaN", "family": "amorphous insulators on GaN and silicon carbide", "design": {"channel": "GaN", "host": "Ti", "guest": "Ta", "share": 0.1, "nitrogen": 0.1}, "what": "one periodic stack of amorphous Ti₀.₉Ta₀.₁O₁.₇₆N₀.₂ and GaN(0001), with two interfaces", "formula": "Ga120Ta4Ti33H18N128O73", "method": "Quenched from the melt with the learned potential PET-MAD, and partly relaxed in r²SCAN with the channel's inner planes held. The barriers use this stack's line-up, HSE06 edges for the channel, and dielectric-dependent PBE0 edges for the vibrating glass. The channel is two mirrored halves, whose backs are capped with hydrogen and face each other across a gap.", "check_against_measurements": {"summary": "Barriers for holes were compared with 18 photoemission values from three groups, mostly of simple oxides on GaN. A change of insulator within one group's values was 0.63 eV off, against 1.03 eV for predicting no change, but among the metal oxides alone it was hardly better than predicting no change. Barriers for electrons failed the same check (1.6 eV off, no better than no change), and oxynitrides, the interface's own dipole and the other properties are unchecked.", "properties": {"barrier for holes": {"bar": "missed, with an error in a change of 0.63 eV, where 0.5 was allowed and predicting no change gives 1.03", "least_change_taken_as_resolved": "0.65 eV"}}, "failed": {"barrier for electrons": "an error in a change of 1.63 eV, against a bar of 0.50 and 1.60 for predicting no change"}}, "known_limit": "Against 12 measured cases on GaN and SiC, ten of this method's conduction edges were within about 0.8 eV, as often high as low. MgO's was about 3 eV too low, and that of an oxide of Al and Ti 1.5 eV too high. So a change in the barrier for electrons between insulators was no better than predicting none.", "caveats": ["By our own rule, a cell is partly crystallised if its cations' strongest Bragg peak is over half a perfect crystal's. Glassy ones have 0.15 to 0.4 of it, and some lie between.", "The hybrid's gaps of these glasses can miss those of real films by about 2 eV either way. Silica's is 9.9 eV against a measured 8.9 (Afanas'ev and Stesmans, 2000), and MgO's barriers on GaN are 2.3 eV for holes and 0.1 for electrons, against a measured 1.2 and 2.8 (Supardan and colleagues, 2019)."], "against_photoemission": "This very pair wasn't compared. In the check's TiO₂ on GaN, the insulator's conduction edge over the channel's valence edge is 0.53 eV above one group's measured value, and the barrier for holes is 0.34 eV above one group's measured value. Nitrogen moves the valence edge, and this design may miss by another amount.", "quench_ps": 14.4, "partly_crystallised": false, "strongest_bragg_peak_of_the_cations": 0.362, "barriers_ev": {"electrons": 0.498, "holes": 0.369}, "r2scan_gap_at_one_k_point_ev": 2.428, "largest_force_left_ev_angstrom": 0.191, "structure_from_learned_potential": {"lattice_angstrom": [[9.567, 5.524, 0.0], [-9.567, 5.524, 0.0], [0.0, 0.0, 44.318]], "sites_fractional": [["Ga", 0.9951, 0.4959, 0.6322], ["Ga", 0.1625, 0.8364, 0.6339], ["Ga", 0.9926, 0.9962, 0.6325], ["Ga", 0.1641, 0.3345, 0.6329], ["Ga", 0.3318, 0.6666, 0.6329], ["Ga", 0.3331, 0.1656, 0.6347], ["Ga", 0.491, 0.4945, 0.634], ["Ga", 0.6621, 0.8319, 0.6338], ["Ga", 0.4994, 0.9999, 0.6329], ["Ga", 0.661, 0.3286, 0.633], ["Ga", 0.8295, 0.6629, 0.6294], ["Ga", 0.8287, 0.1644, 0.6329], ["N", 0.1632, 0.6677, 0.6204], ["N", 0.3317, 0.9989, 0.6192], ["N", 0.1639, 0.1648, 0.6206], ["N", 0.3286, 0.5003, 0.6178], ["N", 0.4968, 0.8325, 0.6184], ["N", 0.4964, 0.3313, 0.6185], ["N", 0.6597, 0.6634, 0.6195], ["N", 0.828, 0.998, 0.6183], ["N", 0.6637, 0.1646, 0.6179], ["N", 0.8282, 0.4941, 0.6173], ["N", 0.9972, 0.8332, 0.6174], ["N", 0.9958, 0.3296, 0.6181], ["Ga", 0.1664, 0.6671, 0.5752], ["Ga", 0.3334, 0.0002, 0.575], ["Ga", 0.1668, 0.1666, 0.5753], ["Ga", 0.333, 0.5001, 0.5744], ["Ga", 0.4998, 0.8335, 0.5746], ["Ga", 0.4997, 0.3331, 0.5748], ["Ga", 0.6648, 0.6662, 0.5748], ["Ga", 0.8324, 0.9998, 0.5745], ["Ga", 0.6665, 0.1665, 0.5743], ["Ga", 0.8324, 0.4983, 0.5739], ["Ga", 0.0004, 0.8338, 0.5739], ["Ga", 0.9994, 0.3326, 0.5744], ["N", 0.0, 0.5, 0.5601], ["N", 0.1667, 0.8333, 0.5601], ["N", 0.0, 0.0, 0.5601], ["N", 0.1667, 0.3333, 0.5601], ["N", 0.3333, 0.6667, 0.5601], ["N", 0.3333, 0.1667, 0.5601], ["N", 0.5, 0.5, 0.5601], ["N", 0.6667, 0.8333, 0.5601], ["N", 0.5, 0.0, 0.5601], ["N", 0.6667, 0.3333, 0.5601], ["N", 0.8333, 0.6667, 0.5601], ["N", 0.8333, 0.1667, 0.5601], ["Ga", 0.0, 0.5, 0.5159], ["Ga", 0.1667, 0.8333, 0.5159], ["Ga", 0.0, 0.0, 0.5159], ["Ga", 0.1667, 0.3333, 0.5159], ["Ga", 0.3333, 0.6667, 0.5159], ["Ga", 0.3333, 0.1667, 0.5159], ["Ga", 0.5, 0.5, 0.5159], ["Ga", 0.6667, 0.8333, 0.5159], ["Ga", 0.5, 0.0, 0.5159], ["Ga", 0.6667, 0.3333, 0.5159], ["Ga", 0.8333, 0.6667, 0.5159], ["Ga", 0.8333, 0.1667, 0.5159], ["N", 0.1667, 0.6667, 0.5015], ["N", 0.3333, 1.0, 0.5015], ["N", 0.1667, 0.1667, 0.5015], ["N", 0.3333, 0.5, 0.5015], ["N", 0.5, 0.8333, 0.5015], ["N", 0.5, 0.3333, 0.5015], ["N", 0.6667, 0.6667, 0.5015], ["N", 0.8333, 1.0, 0.5015], ["N", 0.6667, 0.1667, 0.5015], ["N", 0.8333, 0.5, 0.5015], ["N", 0.0, 0.8333, 0.5015], ["N", 1.0, 0.3333, 0.5015], ["Ga", 0.1667, 0.6667, 0.4573], ["Ga", 0.3333, 1.0, 0.4573], ["Ga", 0.1667, 0.1667, 0.4573], ["Ga", 0.3333, 0.5, 0.4573], ["Ga", 0.5, 0.8333, 0.4573], ["Ga", 0.5, 0.3333, 0.4573], ["Ga", 0.6667, 0.6667, 0.4573], ["Ga", 0.8333, 1.0, 0.4573], ["Ga", 0.6667, 0.1667, 0.4573], ["Ga", 0.8333, 0.5, 0.4573], ["Ga", 0.0, 0.8333, 0.4573], ["Ga", 1.0, 0.3333, 0.4573], ["N", 0.0, 0.5, 0.4428], ["N", 0.1667, 0.8333, 0.4428], ["N", 0.0, 0.0, 0.4428], ["N", 0.1667, 0.3333, 0.4428], ["N", 0.3333, 0.6667, 0.4428], ["N", 0.3333, 0.1667, 0.4428], ["N", 0.5, 0.5, 0.4428], ["N", 0.6667, 0.8333, 0.4428], ["N", 0.5, 0.0, 0.4428], ["N", 0.6667, 0.3333, 0.4428], ["N", 0.8333, 0.6667, 0.4428], ["N", 0.8333, 0.1667, 0.4428], ["Ga", 0.0, 0.5, 0.3987], ["Ga", 0.1667, 0.8333, 0.3987], ["Ga", 0.0, 0.0, 0.3987], ["Ga", 0.1667, 0.3333, 0.3987], ["Ga", 0.3333, 0.6667, 0.3987], ["Ga", 0.3333, 0.1667, 0.3987], ["Ga", 0.5, 0.5, 0.3987], ["Ga", 0.6667, 0.8333, 0.3987], ["Ga", 0.5, 0.0, 0.3987], ["Ga", 0.6667, 0.3333, 0.3987], ["Ga", 0.8333, 0.6667, 0.3987], ["Ga", 0.8333, 0.1667, 0.3987], ["N", 0.1667, 0.6667, 0.3842], ["N", 0.3333, 1.0, 0.3842], ["N", 0.1667, 0.1667, 0.3842], ["N", 0.3333, 0.5, 0.3842], ["N", 0.5, 0.8333, 0.3842], ["N", 0.5, 0.3333, 0.3842], ["N", 0.6667, 0.6667, 0.3842], ["N", 0.8333, 1.0, 0.3842], ["N", 0.6667, 0.1667, 0.3842], ["N", 0.8333, 0.5, 0.3842], ["N", 0.0, 0.8333, 0.3842], ["N", 1.0, 0.3333, 0.3842], ["H", 0.3333, 1.0, 0.3612], ["H", 0.1667, 0.1667, 0.3612], ["H", 0.3333, 0.5, 0.3612], ["H", 0.5, 0.8333, 0.3612], ["H", 0.6667, 0.6667, 0.3612], ["H", 0.6667, 0.1667, 0.3612], ["H", 0.8333, 0.5, 0.3612], ["H", 0.0, 0.8333, 0.3612], ["H", 1.0, 0.3333, 0.3612], ["Ga", 0.0064, 0.5068, 0.0005], ["Ga", 0.1652, 0.8365, 0.0029], ["Ga", 0.9967, 0.9992, 0.001], ["Ga", 0.1669, 0.3363, 0.002], ["Ga", 0.3341, 0.67, 0.0007], ["Ga", 0.3326, 0.1686, 0.0005], ["Ga", 0.4986, 0.5017, 0.0002], ["Ga", 0.6661, 0.8376, 0.0014], ["Ga", 0.4935, 0.9977, 0.9967], ["Ga", 0.6639, 0.3381, 0.9959], ["Ga", 0.8332, 0.6688, 0.998], ["Ga", 0.8328, 0.1709, 0.0005], ["N", 0.1707, 0.673, 0.0159], ["N", 0.3355, 0.0043, 0.0146], ["N", 0.1654, 0.1659, 0.0146], ["N", 0.3334, 0.5027, 0.0151], ["N", 0.4989, 0.8383, 0.0147], ["N", 0.5007, 0.3358, 0.0139], ["N", 0.6661, 0.6685, 0.0135], ["N", 0.8329, 0.0038, 0.0152], ["N", 0.6611, 0.1684, 0.0109], ["N", 0.8327, 0.4999, 0.0125], ["N", 0.9958, 0.8334, 0.0152], ["N", 0.9999, 0.338, 0.0153], ["Ga", 0.1675, 0.6672, 0.0593], ["Ga", 0.3348, 0.0009, 0.0586], ["Ga", 0.1666, 0.1662, 0.0588], ["Ga", 0.3338, 0.5006, 0.0589], ["Ga", 0.4996, 0.8345, 0.0585], ["Ga", 0.5009, 0.3338, 0.0582], ["Ga", 0.667, 0.6668, 0.0581], ["Ga", 0.8335, 0.0007, 0.0589], ["Ga", 0.665, 0.1669, 0.0571], ["Ga", 0.8328, 0.4996, 0.0575], ["Ga", 0.9988, 0.833, 0.0589], ["Ga", 0.9999, 0.3341, 0.059], ["N", 0.0, 0.5, 0.073], ["N", 0.1667, 0.8333, 0.073], ["N", 0.0, 0.0, 0.073], ["N", 0.1667, 0.3333, 0.073], ["N", 0.3333, 0.6667, 0.073], ["N", 0.3333, 0.1667, 0.073], ["N", 0.5, 0.5, 0.073], ["N", 0.6667, 0.8333, 0.073], ["N", 0.5, 0.0, 0.073], ["N", 0.6667, 0.3333, 0.073], ["N", 0.8333, 0.6667, 0.073], ["N", 0.8333, 0.1667, 0.073], ["Ga", 0.0, 0.5, 0.1172], ["Ga", 0.1667, 0.8333, 0.1172], ["Ga", 0.0, 0.0, 0.1172], ["Ga", 0.1667, 0.3333, 0.1172], ["Ga", 0.3333, 0.6667, 0.1172], ["Ga", 0.3333, 0.1667, 0.1172], ["Ga", 0.5, 0.5, 0.1172], ["Ga", 0.6667, 0.8333, 0.1172], ["Ga", 0.5, 0.0, 0.1172], ["Ga", 0.6667, 0.3333, 0.1172], ["Ga", 0.8333, 0.6667, 0.1172], ["Ga", 0.8333, 0.1667, 0.1172], ["N", 0.1667, 0.6667, 0.1317], ["N", 0.3333, 1.0, 0.1317], ["N", 0.1667, 0.1667, 0.1317], ["N", 0.3333, 0.5, 0.1317], ["N", 0.5, 0.8333, 0.1317], ["N", 0.5, 0.3333, 0.1317], ["N", 0.6667, 0.6667, 0.1317], ["N", 0.8333, 1.0, 0.1317], ["N", 0.6667, 0.1667, 0.1317], ["N", 0.8333, 0.5, 0.1317], ["N", 0.0, 0.8333, 0.1317], ["N", 1.0, 0.3333, 0.1317], ["Ga", 0.1667, 0.6667, 0.1758], ["Ga", 0.3333, 1.0, 0.1758], ["Ga", 0.1667, 0.1667, 0.1758], ["Ga", 0.3333, 0.5, 0.1758], ["Ga", 0.5, 0.8333, 0.1758], ["Ga", 0.5, 0.3333, 0.1758], ["Ga", 0.6667, 0.6667, 0.1758], ["Ga", 0.8333, 1.0, 0.1758], ["Ga", 0.6667, 0.1667, 0.1758], ["Ga", 0.8333, 0.5, 0.1758], ["Ga", 0.0, 0.8333, 0.1758], ["Ga", 1.0, 0.3333, 0.1758], ["N", 0.0, 0.5, 0.1903], ["N", 0.1667, 0.8333, 0.1903], ["N", 0.0, 0.0, 0.1903], ["N", 0.1667, 0.3333, 0.1903], ["N", 0.3333, 0.6667, 0.1903], ["N", 0.3333, 0.1667, 0.1903], ["N", 0.5, 0.5, 0.1903], ["N", 0.6667, 0.8333, 0.1903], ["N", 0.5, 0.0, 0.1903], ["N", 0.6667, 0.3333, 0.1903], ["N", 0.8333, 0.6667, 0.1903], ["N", 0.8333, 0.1667, 0.1903], ["Ga", 0.0, 0.5, 0.2344], ["Ga", 0.1667, 0.8333, 0.2344], ["Ga", 0.0, 0.0, 0.2344], ["Ga", 0.1667, 0.3333, 0.2344], ["Ga", 0.3333, 0.6667, 0.2344], ["Ga", 0.3333, 0.1667, 0.2344], ["Ga", 0.5, 0.5, 0.2344], ["Ga", 0.6667, 0.8333, 0.2344], ["Ga", 0.5, 0.0, 0.2344], ["Ga", 0.6667, 0.3333, 0.2344], ["Ga", 0.8333, 0.6667, 0.2344], ["Ga", 0.8333, 0.1667, 0.2344], ["N", 0.1667, 0.6667, 0.2489], ["N", 0.3333, 1.0, 0.2489], ["N", 0.1667, 0.1667, 0.2489], ["N", 0.3333, 0.5, 0.2489], ["N", 0.5, 0.8333, 0.2489], ["N", 0.5, 0.3333, 0.2489], ["N", 0.6667, 0.6667, 0.2489], ["N", 0.8333, 1.0, 0.2489], ["N", 0.6667, 0.1667, 0.2489], ["N", 0.8333, 0.5, 0.2489], ["N", 0.0, 0.8333, 0.2489], ["N", 1.0, 0.3333, 0.2489], ["H", 0.3333, 1.0, 0.2719], ["H", 0.1667, 0.1667, 0.2719], ["H", 0.3333, 0.5, 0.2719], ["H", 0.5, 0.8333, 0.2719], ["H", 0.6667, 0.6667, 0.2719], ["H", 0.6667, 0.1667, 0.2719], ["H", 0.8333, 0.5, 0.2719], ["H", 0.0, 0.8333, 0.2719], ["H", 1.0, 0.3333, 0.2719], ["O", 0.9347, 0.7457, 0.7758], ["Ti", 0.7402, 0.2865, 0.76], ["Ti", 0.3168, 0.4997, 0.6998], ["Ti", 0.9203, 0.2822, 0.824], ["N", 0.3602, 0.8981, 0.724], ["O", 0.9272, 0.6454, 0.721], ["O", 0.1613, 0.3238, 0.9606], ["O", 0.9234, 0.0284, 0.8626], ["O", 0.1464, 0.153, 0.7631], ["O", 0.4026, 0.1592, 0.9035], ["Ti", 0.9432, 0.7302, 0.8203], ["Ti", 0.1044, 0.822, 0.877], ["Ti", 0.0707, 0.058, 0.8417], ["O", 0.6483, 0.3678, 0.9526], ["O", 0.3836, 0.4251, 0.7292], ["O", 0.6538, 0.9705, 0.9042], ["O", 0.6691, 0.5172, 0.9009], ["O", 0.3695, 0.1835, 0.7304], ["O", 0.6513, 0.8467, 0.6754], ["Ta", 0.778, 0.6067, 0.7509], ["O", 0.9798, 0.0036, 0.958], ["O", 0.3492, 0.1713, 0.9579], ["O", 0.7762, 0.118, 0.8459], ["O", 0.2974, 0.6805, 0.8428], ["O", 0.213, 0.2321, 0.8621], ["Ti", 0.3765, 0.1768, 0.86], ["O", 0.5252, 0.2582, 0.7865], ["O", 0.6241, 0.629, 0.7619], ["O", 0.6534, 0.7411, 0.8577], ["O", 0.2748, 0.1856, 0.8161], ["O", 0.822, 0.158, 0.6752], ["Ti", 0.0611, 0.9525, 0.7676], ["O", 0.1445, 0.4455, 0.7244], ["O", 0.4544, 0.9647, 0.9528], ["O", 0.025, 0.2236, 0.9047], ["Ti", 0.6745, 0.1745, 0.6982], ["O", 0.3487, 0.3769, 0.9105], ["N", 0.8449, 0.6773, 0.9556], ["Ti", 0.4738, 0.3518, 0.7027], ["O", 0.8566, 0.653, 0.67], ["O", 0.9374, 0.7008, 0.902], ["O", 0.3715, 0.4918, 0.8468], ["O", 0.3888, 0.4023, 0.7873], ["O", 0.1158, 0.9582, 0.9125], ["O", 0.5226, 0.9906, 0.7911], ["Ti", 0.7951, 0.523, 0.9289], ["Ti", 0.5902, 0.0592, 0.8294], ["Ta", 0.284, 0.9661, 0.9299], ["O", 0.8569, 0.2278, 0.7795], ["O", 0.3567, 0.6773, 0.6752], ["Ta", 0.482, 0.8366, 0.7035], ["O", 0.6591, 0.8644, 0.9606], ["O", 0.8926, 0.9751, 0.7683], ["O", 0.6597, 0.4797, 0.7171], ["O", 0.0861, 0.3768, 0.8516], ["O", 0.5204, 0.3399, 0.8462], ["O", 0.206, 0.5104, 0.9102], ["Ti", 0.2847, 0.0179, 0.7074], ["O", 0.083, 0.7178, 0.8386], ["Ti", 0.1018, 0.592, 0.9229], ["N", 0.6588, 0.3143, 0.6761], ["Ti", 0.1626, 0.5933, 0.814], ["Ti", 0.4432, 0.5696, 0.7663], ["O", 0.7165, 0.2703, 0.8222], ["Ti", 0.4631, 0.6863, 0.8386], ["O", 0.1518, 0.8733, 0.6749], ["N", 0.2583, 0.9979, 0.7751], ["O", 0.7995, 0.8289, 0.9045], ["O", 0.9229, 0.4739, 0.9128], ["O", 0.9719, 0.4693, 0.6737], ["O", 0.4731, 0.4759, 0.9583], ["Ti", 0.3485, 0.2066, 0.776], ["Ti", 0.2532, 0.3554, 0.8203], ["O", 0.1697, 0.8751, 0.9625], ["Ti", 0.8119, 0.9634, 0.7025], ["Ti", 0.0021, 0.3327, 0.7021], ["Ti", 0.5375, 0.853, 0.9344], ["O", 0.7687, 0.5808, 0.8336], ["O", 0.5156, 0.0025, 0.6752], ["Ti", 0.73, 0.9449, 0.8704], ["O", 0.5975, 0.1621, 0.7359], ["N", 0.4388, 0.4568, 0.6749], ["Ti", 0.9687, 0.8094, 0.6952], ["O", 0.1956, 0.9949, 0.8585], ["O", 0.4272, 0.6751, 0.7297], ["O", 0.1544, 0.3619, 0.674], ["N", 0.2271, 0.7994, 0.9057], ["O", 0.9722, 0.4634, 0.815], ["N", 0.8372, 0.3424, 0.7214], ["O", 0.0698, 0.5626, 0.9615], ["Ti", 0.8243, 0.4776, 0.6944], ["O", 0.6574, 0.9657, 0.7218], ["O", 0.0372, 0.1997, 0.8118], ["Ti", 0.7613, 0.6787, 0.8758], ["Ti", 0.172, 0.3531, 0.8841], ["O", 0.4922, 0.6881, 0.9114], ["Ti", 0.4553, 0.3188, 0.9326], ["Ti", 0.9774, 0.1532, 0.766], ["O", 0.4792, 0.6893, 0.7983], ["Ti", 0.0048, 0.182, 0.9441], ["O", 0.948, 0.1538, 0.7223], ["O", 0.3512, 0.1621, 0.6765], ["O", 0.9453, 0.9559, 0.6733], ["Ti", 0.374, 0.5432, 0.9329], ["O", 0.367, 0.6743, 0.9594], ["O", 0.2229, 0.7228, 0.7825], ["Ta", 0.3522, 0.9009, 0.7688], ["O", 0.8266, 0.8199, 0.719], ["O", 0.4572, 0.0755, 0.848], ["N", 0.7601, 0.4603, 0.7749], ["O", 0.2129, 0.4749, 0.7962], ["Ti", 0.9307, 0.8411, 0.9311], ["O", 0.1054, 0.9377, 0.7249], ["O", 0.0327, 0.9343, 0.8099], ["Ti", 0.654, 0.3892, 0.8162], ["O", 0.9332, 0.8134, 0.856], ["O", 0.8621, 0.1895, 0.9596], ["O", 0.5622, 0.8926, 0.8466]]}, "structure_after_r2scan": {"lattice_angstrom": [[9.567, 5.524, 0.0], [-9.567, 5.524, 0.0], [0.0, 0.0, 44.318]], "sites_fractional": [["Ga", 0.0003, 0.4961, 0.6319], ["Ga", 0.1673, 0.8363, 0.6339], ["Ga", 0.9968, 0.9959, 0.6324], ["Ga", 0.1686, 0.3342, 0.6325], ["Ga", 0.3365, 0.6659, 0.6332], ["Ga", 0.3372, 0.1645, 0.635], ["Ga", 0.496, 0.4938, 0.6336], ["Ga", 0.6665, 0.8318, 0.6336], ["Ga", 0.5031, 0.9994, 0.6334], ["Ga", 0.6651, 0.3283, 0.634], ["Ga", 0.8345, 0.6628, 0.6298], ["Ga", 0.8331, 0.1642, 0.6332], ["N", 0.1683, 0.6679, 0.6203], ["N", 0.336, 0.9987, 0.6192], ["N", 0.1683, 0.1643, 0.6205], ["N", 0.3335, 0.5002, 0.6178], ["N", 0.5008, 0.8324, 0.6186], ["N", 0.5003, 0.3297, 0.6185], ["N", 0.6648, 0.6635, 0.6195], ["N", 0.8321, 0.998, 0.6183], ["N", 0.6676, 0.1644, 0.6185], ["N", 0.832, 0.4934, 0.6176], ["N", 0.0016, 0.833, 0.6174], ["N", 1.0, 0.3292, 0.6181], ["Ga", 0.1672, 0.6674, 0.5752], ["Ga", 0.334, 0.0002, 0.5751], ["Ga", 0.1675, 0.1665, 0.5753], ["Ga", 0.3335, 0.5003, 0.5743], ["Ga", 0.5002, 0.8336, 0.5747], ["Ga", 0.5002, 0.3327, 0.5749], ["Ga", 0.6656, 0.6662, 0.5749], ["Ga", 0.8329, 0.9999, 0.5746], ["Ga", 0.6668, 0.1666, 0.5747], ["Ga", 0.8325, 0.4981, 0.5741], ["Ga", 0.0009, 0.8338, 0.574], ["Ga", 0.9997, 0.3323, 0.5744], ["N", 0.0, 0.5, 0.5601], ["N", 0.1667, 0.8333, 0.5601], ["N", 0.0, 0.0, 0.5601], ["N", 0.1667, 0.3333, 0.5601], ["N", 0.3333, 0.6667, 0.5601], ["N", 0.3333, 0.1667, 0.5601], ["N", 0.5, 0.5, 0.5601], ["N", 0.6667, 0.8333, 0.5601], ["N", 0.5, 0.0, 0.5601], ["N", 0.6667, 0.3333, 0.5601], ["N", 0.8333, 0.6667, 0.5601], ["N", 0.8333, 0.1667, 0.5601], ["Ga", 0.0, 0.5, 0.5159], ["Ga", 0.1667, 0.8333, 0.5159], ["Ga", 0.0, 0.0, 0.5159], ["Ga", 0.1667, 0.3333, 0.5159], ["Ga", 0.3333, 0.6667, 0.5159], ["Ga", 0.3333, 0.1667, 0.5159], ["Ga", 0.5, 0.5, 0.5159], ["Ga", 0.6667, 0.8333, 0.5159], ["Ga", 0.5, 0.0, 0.5159], ["Ga", 0.6667, 0.3333, 0.5159], ["Ga", 0.8333, 0.6667, 0.5159], ["Ga", 0.8333, 0.1667, 0.5159], ["N", 0.1667, 0.6667, 0.5015], ["N", 0.3333, 1.0, 0.5015], ["N", 0.1667, 0.1667, 0.5015], ["N", 0.3333, 0.5, 0.5015], ["N", 0.5, 0.8333, 0.5015], ["N", 0.5, 0.3333, 0.5015], ["N", 0.6667, 0.6667, 0.5015], ["N", 0.8333, 1.0, 0.5015], ["N", 0.6667, 0.1667, 0.5015], ["N", 0.8333, 0.5, 0.5015], ["N", 0.0, 0.8333, 0.5015], ["N", 1.0, 0.3333, 0.5015], ["Ga", 0.1667, 0.6667, 0.4573], ["Ga", 0.3333, 1.0, 0.4573], ["Ga", 0.1667, 0.1667, 0.4573], ["Ga", 0.3333, 0.5, 0.4573], ["Ga", 0.5, 0.8333, 0.4573], ["Ga", 0.5, 0.3333, 0.4573], ["Ga", 0.6667, 0.6667, 0.4573], ["Ga", 0.8333, 1.0, 0.4573], ["Ga", 0.6667, 0.1667, 0.4573], ["Ga", 0.8333, 0.5, 0.4573], ["Ga", 0.0, 0.8333, 0.4573], ["Ga", 1.0, 0.3333, 0.4573], ["N", 0.0, 0.5, 0.4428], ["N", 0.1667, 0.8333, 0.4428], ["N", 0.0, 0.0, 0.4428], ["N", 0.1667, 0.3333, 0.4428], ["N", 0.3333, 0.6667, 0.4428], ["N", 0.3333, 0.1667, 0.4428], ["N", 0.5, 0.5, 0.4428], ["N", 0.6667, 0.8333, 0.4428], ["N", 0.5, 0.0, 0.4428], ["N", 0.6667, 0.3333, 0.4428], ["N", 0.8333, 0.6667, 0.4428], ["N", 0.8333, 0.1667, 0.4428], ["Ga", 0.0, 0.5, 0.3987], ["Ga", 0.1667, 0.8333, 0.3987], ["Ga", 0.0, 0.0, 0.3987], ["Ga", 0.1667, 0.3333, 0.3987], ["Ga", 0.3333, 0.6667, 0.3987], ["Ga", 0.3333, 0.1667, 0.3987], ["Ga", 0.5, 0.5, 0.3987], ["Ga", 0.6667, 0.8333, 0.3987], ["Ga", 0.5, 0.0, 0.3987], ["Ga", 0.6667, 0.3333, 0.3987], ["Ga", 0.8333, 0.6667, 0.3987], ["Ga", 0.8333, 0.1667, 0.3987], ["N", 0.1667, 0.6667, 0.3842], ["N", 0.3333, 1.0, 0.3842], ["N", 0.1667, 0.1667, 0.3842], ["N", 0.3333, 0.5, 0.3842], ["N", 0.5, 0.8333, 0.3842], ["N", 0.5, 0.3333, 0.3842], ["N", 0.6667, 0.6667, 0.3842], ["N", 0.8333, 1.0, 0.3842], ["N", 0.6667, 0.1667, 0.3842], ["N", 0.8333, 0.5, 0.3842], ["N", 0.0, 0.8333, 0.3842], ["N", 1.0, 0.3333, 0.3842], ["H", 0.3333, 1.0, 0.3612], ["H", 0.1667, 0.1667, 0.3612], ["H", 0.3333, 0.5, 0.3612], ["H", 0.5, 0.8333, 0.3612], ["H", 0.6667, 0.6667, 0.3612], ["H", 0.6667, 0.1667, 0.3612], ["H", 0.8333, 0.5, 0.3612], ["H", 0.0, 0.8333, 0.3612], ["H", 1.0, 0.3333, 0.3612], ["Ga", 0.0067, 0.5067, 0.0009], ["Ga", 0.1661, 0.8374, 0.0028], ["Ga", 0.9964, 0.9968, 0.0013], ["Ga", 0.1659, 0.3341, 0.0021], ["Ga", 0.3338, 0.6687, 0.0006], ["Ga", 0.3334, 0.1686, 1.0], ["Ga", 0.4984, 0.5005, 0.9996], ["Ga", 0.666, 0.8378, 0.0014], ["Ga", 0.4926, 0.9971, 0.997], ["Ga", 0.6645, 0.3377, 0.9961], ["Ga", 0.8335, 0.6677, 0.998], ["Ga", 0.8324, 0.1703, 0.0006], ["N", 0.1715, 0.6737, 0.0158], ["N", 0.3361, 0.0049, 0.015], ["N", 0.1656, 0.1643, 0.0146], ["N", 0.3331, 0.5013, 0.0149], ["N", 0.4984, 0.8374, 0.0148], ["N", 0.5011, 0.3357, 0.0139], ["N", 0.666, 0.6682, 0.0134], ["N", 0.8333, 0.0035, 0.0154], ["N", 0.6609, 0.1677, 0.0113], ["N", 0.833, 0.4995, 0.0128], ["N", 0.9958, 0.8319, 0.0154], ["N", 0.0, 0.3376, 0.0154], ["Ga", 0.1677, 0.6676, 0.0592], ["Ga", 0.3349, 0.0012, 0.0586], ["Ga", 0.1668, 0.1659, 0.0587], ["Ga", 0.3338, 0.5005, 0.0587], ["Ga", 0.4995, 0.8345, 0.0585], ["Ga", 0.5007, 0.3337, 0.058], ["Ga", 0.6668, 0.6667, 0.0579], ["Ga", 0.8335, 0.0006, 0.059], ["Ga", 0.6648, 0.1668, 0.0571], ["Ga", 0.8327, 0.4996, 0.0575], ["Ga", 0.9987, 0.8327, 0.059], ["Ga", 0.9999, 0.334, 0.0589], ["N", 0.0, 0.5, 0.073], ["N", 0.1667, 0.8333, 0.073], ["N", 0.0, 0.0, 0.073], ["N", 0.1667, 0.3333, 0.073], ["N", 0.3333, 0.6667, 0.073], ["N", 0.3333, 0.1667, 0.073], ["N", 0.5, 0.5, 0.073], ["N", 0.6667, 0.8333, 0.073], ["N", 0.5, 0.0, 0.073], ["N", 0.6667, 0.3333, 0.073], ["N", 0.8333, 0.6667, 0.073], ["N", 0.8333, 0.1667, 0.073], ["Ga", 0.0, 0.5, 0.1172], ["Ga", 0.1667, 0.8333, 0.1172], ["Ga", 0.0, 0.0, 0.1172], ["Ga", 0.1667, 0.3333, 0.1172], ["Ga", 0.3333, 0.6667, 0.1172], ["Ga", 0.3333, 0.1667, 0.1172], ["Ga", 0.5, 0.5, 0.1172], ["Ga", 0.6667, 0.8333, 0.1172], ["Ga", 0.5, 0.0, 0.1172], ["Ga", 0.6667, 0.3333, 0.1172], ["Ga", 0.8333, 0.6667, 0.1172], ["Ga", 0.8333, 0.1667, 0.1172], ["N", 0.1667, 0.6667, 0.1317], ["N", 0.3333, 1.0, 0.1317], ["N", 0.1667, 0.1667, 0.1317], ["N", 0.3333, 0.5, 0.1317], ["N", 0.5, 0.8333, 0.1317], ["N", 0.5, 0.3333, 0.1317], ["N", 0.6667, 0.6667, 0.1317], ["N", 0.8333, 1.0, 0.1317], ["N", 0.6667, 0.1667, 0.1317], ["N", 0.8333, 0.5, 0.1317], ["N", 0.0, 0.8333, 0.1317], ["N", 1.0, 0.3333, 0.1317], ["Ga", 0.1667, 0.6667, 0.1758], ["Ga", 0.3333, 1.0, 0.1758], ["Ga", 0.1667, 0.1667, 0.1758], ["Ga", 0.3333, 0.5, 0.1758], ["Ga", 0.5, 0.8333, 0.1758], ["Ga", 0.5, 0.3333, 0.1758], ["Ga", 0.6667, 0.6667, 0.1758], ["Ga", 0.8333, 1.0, 0.1758], ["Ga", 0.6667, 0.1667, 0.1758], ["Ga", 0.8333, 0.5, 0.1758], ["Ga", 0.0, 0.8333, 0.1758], ["Ga", 1.0, 0.3333, 0.1758], ["N", 0.0, 0.5, 0.1903], ["N", 0.1667, 0.8333, 0.1903], ["N", 0.0, 0.0, 0.1903], ["N", 0.1667, 0.3333, 0.1903], ["N", 0.3333, 0.6667, 0.1903], ["N", 0.3333, 0.1667, 0.1903], ["N", 0.5, 0.5, 0.1903], ["N", 0.6667, 0.8333, 0.1903], ["N", 0.5, 0.0, 0.1903], ["N", 0.6667, 0.3333, 0.1903], ["N", 0.8333, 0.6667, 0.1903], ["N", 0.8333, 0.1667, 0.1903], ["Ga", 0.0, 0.5, 0.2344], ["Ga", 0.1667, 0.8333, 0.2344], ["Ga", 0.0, 0.0, 0.2344], ["Ga", 0.1667, 0.3333, 0.2344], ["Ga", 0.3333, 0.6667, 0.2344], ["Ga", 0.3333, 0.1667, 0.2344], ["Ga", 0.5, 0.5, 0.2344], ["Ga", 0.6667, 0.8333, 0.2344], ["Ga", 0.5, 0.0, 0.2344], ["Ga", 0.6667, 0.3333, 0.2344], ["Ga", 0.8333, 0.6667, 0.2344], ["Ga", 0.8333, 0.1667, 0.2344], ["N", 0.1667, 0.6667, 0.2489], ["N", 0.3333, 1.0, 0.2489], ["N", 0.1667, 0.1667, 0.2489], ["N", 0.3333, 0.5, 0.2489], ["N", 0.5, 0.8333, 0.2489], ["N", 0.5, 0.3333, 0.2489], ["N", 0.6667, 0.6667, 0.2489], ["N", 0.8333, 1.0, 0.2489], ["N", 0.6667, 0.1667, 0.2489], ["N", 0.8333, 0.5, 0.2489], ["N", 0.0, 0.8333, 0.2489], ["N", 1.0, 0.3333, 0.2489], ["H", 0.3333, 1.0, 0.2719], ["H", 0.1667, 0.1667, 0.2719], ["H", 0.3333, 0.5, 0.2719], ["H", 0.5, 0.8333, 0.2719], ["H", 0.6667, 0.6667, 0.2719], ["H", 0.6667, 0.1667, 0.2719], ["H", 0.8333, 0.5, 0.2719], ["H", 0.0, 0.8333, 0.2719], ["H", 1.0, 0.3333, 0.2719], ["O", 0.947, 0.7548, 0.7758], ["Ti", 0.767, 0.2925, 0.762], ["Ti", 0.3314, 0.4979, 0.6992], ["Ti", 0.947, 0.2937, 0.8245], ["N", 0.3669, 0.894, 0.7243], ["O", 0.9456, 0.6502, 0.721], ["O", 0.1569, 0.3122, 0.961], ["O", 0.8909, 0.0189, 0.8611], ["O", 0.1594, 0.1556, 0.7624], ["O", 0.4032, 0.1562, 0.9037], ["Ti", 0.9469, 0.7384, 0.82], ["Ti", 0.1041, 0.8214, 0.8775], ["Ti", 0.0518, 0.0459, 0.8443], ["O", 0.6554, 0.3664, 0.9532], ["O", 0.4052, 0.4292, 0.7288], ["O", 0.6441, 0.9668, 0.9047], ["O", 0.6638, 0.5025, 0.9016], ["O", 0.3897, 0.189, 0.7302], ["O", 0.6606, 0.847, 0.6753], ["Ta", 0.7943, 0.6103, 0.7503], ["O", 0.9721, 0.9925, 0.9587], ["O", 0.355, 0.1732, 0.9577], ["O", 0.7806, 0.1617, 0.8404], ["O", 0.2955, 0.677, 0.8431], ["O", 0.2091, 0.2178, 0.8619], ["Ti", 0.3843, 0.1721, 0.8543], ["O", 0.5311, 0.3518, 0.7843], ["O", 0.6419, 0.63, 0.7652], ["O", 0.6351, 0.7085, 0.8595], ["O", 0.3102, 0.1982, 0.8162], ["O", 0.8313, 0.1587, 0.6754], ["Ti", 0.0787, 0.9558, 0.7684], ["O", 0.1604, 0.4405, 0.7244], ["O", 0.4508, 0.9627, 0.9536], ["O", 0.0249, 0.2001, 0.9059], ["Ti", 0.6887, 0.1788, 0.6998], ["O", 0.3531, 0.375, 0.9102], ["N", 0.8466, 0.6728, 0.9555], ["Ti", 0.4959, 0.3493, 0.7007], ["O", 0.8682, 0.6543, 0.67], ["O", 0.9242, 0.6945, 0.9007], ["O", 0.3707, 0.4844, 0.8459], ["O", 0.3372, 0.3966, 0.7835], ["O", 0.109, 0.9524, 0.9126], ["O", 0.5142, 0.9577, 0.79], ["Ti", 0.798, 0.5181, 0.9288], ["Ti", 0.5978, 0.0532, 0.8262], ["Ta", 0.2833, 0.97, 0.9299], ["O", 0.8936, 0.2445, 0.7796], ["O", 0.3676, 0.6745, 0.6754], ["Ta", 0.4936, 0.8392, 0.703], ["O", 0.6579, 0.8653, 0.9609], ["O", 0.906, 0.9775, 0.7684], ["O", 0.6774, 0.4854, 0.7177], ["O", 0.0848, 0.3632, 0.8567], ["O", 0.5479, 0.3304, 0.8466], ["O", 0.2064, 0.4994, 0.9117], ["Ti", 0.2959, 0.0166, 0.7084], ["O", 0.0796, 0.7178, 0.8396], ["Ti", 0.1086, 0.5886, 0.9235], ["N", 0.6645, 0.3176, 0.6776], ["Ti", 0.1465, 0.593, 0.8168], ["Ti", 0.4595, 0.5688, 0.7629], ["O", 0.6654, 0.232, 0.8018], ["Ti", 0.4575, 0.6785, 0.8366], ["O", 0.1611, 0.8722, 0.6751], ["N", 0.2758, 0.0075, 0.7747], ["O", 0.7869, 0.8184, 0.9046], ["O", 0.931, 0.4781, 0.912], ["O", 0.9855, 0.4714, 0.6732], ["O", 0.4766, 0.4761, 0.958], ["Ti", 0.3543, 0.2244, 0.7732], ["Ti", 0.2461, 0.3453, 0.8213], ["O", 0.1729, 0.8853, 0.9632], ["Ti", 0.8217, 0.9613, 0.7021], ["Ti", 0.0161, 0.3338, 0.7015], ["Ti", 0.5329, 0.8533, 0.9354], ["O", 0.7744, 0.5851, 0.8339], ["O", 0.5218, 0.0014, 0.6756], ["Ti", 0.714, 0.9047, 0.8753], ["O", 0.6198, 0.1701, 0.7379], ["N", 0.4543, 0.4562, 0.6748], ["Ti", 0.9813, 0.811, 0.6948], ["O", 0.1965, 0.9886, 0.8591], ["O", 0.4433, 0.6764, 0.7294], ["O", 0.1683, 0.3624, 0.6736], ["N", 0.223, 0.7963, 0.907], ["O", 0.9501, 0.4592, 0.8228], ["N", 0.8552, 0.3447, 0.7199], ["O", 0.0684, 0.5608, 0.962], ["Ti", 0.8418, 0.4808, 0.6948], ["O", 0.6678, 0.9674, 0.7215], ["O", 0.048, 0.1809, 0.815], ["Ti", 0.756, 0.6552, 0.8737], ["Ti", 0.1738, 0.3369, 0.8869], ["O", 0.493, 0.6913, 0.9113], ["Ti", 0.4618, 0.3151, 0.9304], ["Ti", 0.9907, 0.1544, 0.7642], ["O", 0.4582, 0.6705, 0.7963], ["Ti", 0.9988, 0.1705, 0.9453], ["O", 0.9589, 0.1502, 0.7216], ["O", 0.3614, 0.1603, 0.6766], ["O", 0.9551, 0.9564, 0.6733], ["Ti", 0.3802, 0.5443, 0.9328], ["O", 0.3655, 0.6707, 0.9594], ["O", 0.2048, 0.7124, 0.7835], ["Ta", 0.3461, 0.8866, 0.7691], ["O", 0.8354, 0.8181, 0.7189], ["O", 0.46, 0.0621, 0.8456], ["N", 0.7944, 0.4704, 0.7739], ["O", 0.1561, 0.4431, 0.8036], ["Ti", 0.9231, 0.8334, 0.9303], ["O", 0.1154, 0.941, 0.7249], ["O", 0.0478, 0.9404, 0.8109], ["Ti", 0.663, 0.3914, 0.8121], ["O", 0.9313, 0.8203, 0.8558], ["O", 0.8578, 0.1852, 0.9598], ["O", 0.5835, 0.8873, 0.8442]]}, "definitions": "The barrier for holes is the channel's valence edge less the insulator's, and that for electrons is the insulator's conduction edge less the channel's. By our own rule, the glass's valence edge passes over one filled level for every 20 anions, which in oxides usually puts it 0.2 to 0.7 eV under the highest, and with nitrogen can put it further. Its conduction edge passes over up to as many empty levels that are spread over fewer than ten atoms.", "run_times": ["r²SCAN and HSE06 on the channel's crystal (4 atoms): 11 s on 16 vCPUs (Intel Xeon).", "melt, quench and vibrations of the glass with PET-MAD, 6 runs (106 atoms): 1,967 to 2,781 s each on 4 vCPUs (AMD EPYC).", "r²SCAN relaxation of the glass in the DFT code, 6 runs (106 atoms): 292 to 1,946 s each on 16 vCPUs (AMD EPYC, Intel Xeon).", "levels of the glass in the DFT code, once with HSE06 and twice with dielectric-dependent PBE0, 6 runs (106 atoms): 282 to 633 s each on 16 vCPUs (AMD EPYC, Intel Xeon).", "melt and quench of the insulator on the channel with PET-MAD, 10 runs (286 atoms): 1,204 to 2,540 s each on 16 vCPUs (AMD EPYC, Intel Xeon).", "r²SCAN relaxation of the stack in the DFT code, 10 runs (376 atoms): 294 to 1,005 s each on 16 vCPUs (AMD EPYC, Intel Xeon)."]}